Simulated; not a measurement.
{"formula": "AgSn2As3", "space_group": "Cc", "property": "Seebeck coefficient against doping and temperature", "of": {"carriers": "electrons"}, "method": {"name": "Boltzmann equation at a constant relaxation time, on HSE06's bands with spin–orbit coupling, as our own script fitted them to its levels and r²SCAN's", "program": "The DFT code and BoltzTraP2 26.3.1", "known_error": "In our tests on five undoped semimetals at 300 K, it had the wrong sign in two, and missed the measured coefficients by 8 to 79 μV/K, while it gave another, Fe₂VAl, a false gap of about 1 eV. In our tests on 16 doped crystals with gaps under 1 eV in r²SCAN, it missed 66 measured coefficients by 20 μV/K in the median, and nine in ten by under 70."}, "notes": ["BoltzTraP2 interpolated the bands from 600 k-points that symmetry leaves distinct, and misses further points near the edges by about 6 meV.", "The undoped values hang on the gap, and the coefficient above all on the assumption that electrons and holes have the same relaxation time.", "Each mass is that of one parabolic band with as many electrons and the same conductivity or Seebeck coefficient. Those are of the electrons alone, and count the undoped crystal's own among them.", "The values without an axis are for grains of all orientations side by side. In so low a symmetry the axes are the conductivity's principal ones, which are found anew at each doping and temperature.", "While one sign of carrier conducts, the coefficient depends on how the relaxation time changes with energy, and not on its length. The second set of values has scattering in proportion to the density of states, which in doped crystals missed measurements by more, nearly always falling short, and sometimes had the wrong sign.", "Doping only moves the Fermi level in the static crystal's bands, which is crude at 10²¹ per cm³. Phonon drag and polarons are left out, and whether the crystal can be so doped or so heated isn't calculated."], "caution": "Some of these results are doubtful; see the notes after them.", "structure": {"cell": {"a": 7.339, "b": 12.838, "c": 7.367, "beta": 108.92}, "sites": [["Ag", "4a", 0, 0.0843, 0], ["Sn", "4a", 0.0038, 0.2504, 0.5107], ["Sn", "4a", 0.0266, 0.4182, 0.0127], ["As", "4a", 0.3725, 0.0805, 0.1322], ["As", "4a", 0.3875, 0.2508, 0.6284], ["As", "4a", 0.3979, 0.4194, 0.1369]], "relaxed_in": "r²SCAN+rVV10", "starting_structure": "a calculated one from the Alexandria database"}, "values": {"net_doping_per_cm3": [1e+18, 1e+19, 1e+20, 1e+21], "seebeck_coefficient_microvolt_per_K": {"300 K": [-78, -75, -53, null], "600 K": [-47, -118, -102, null], "900 K": [-61, -101, -142, null]}, "seebeck_coefficient_with_scattering_by_density_of_states_microvolt_per_K": {"300 K": [-155, -16, 2, null], "600 K": [-93, -53, 6, null], "900 K": [-66, -56, -2, null]}, "seebeck_coefficient_by_axis_microvolt_per_K": {"best conducting": {"300 K": [-62, -62, -55, null], "600 K": [-6, -90, -105, null], "900 K": [-10, -57, -142, null]}, "second": {"300 K": [-86, -84, -55, null], "600 K": [-70, -167, -104, null], "900 K": [-151, -173, -145, null]}, "third": {"300 K": [-125, -95, -46, null], "600 K": [-132, -128, -94, null], "900 K": [-86, -118, -138, null]}}, "conductivity_over_relaxation_time_1e18_per_ohm_m_s": {"300 K": [0.65, 3.0, 16, null], "600 K": [2.1, 3.1, 16, null], "900 K": [4.4, 4.8, 15, null]}, "conductivity_over_relaxation_time_by_axis_1e18_per_ohm_m_s": {"best conducting": {"300 K": [1.2, 4.7, 22, null], "600 K": [3.6, 4.7, 21, null], "900 K": [7.0, 7.4, 20, null]}, "second": {"300 K": [0.39, 2.1, 15, null], "600 K": [1.4, 2.3, 15, null], "900 K": [3.2, 3.8, 14, null]}, "third": {"300 K": [0.34, 2.1, 11, null], "600 K": [1.3, 2.2, 11, null], "900 K": [2.9, 3.3, 10, null]}}, "undoped_seebeck_coefficient_microvolt_per_K": {"300 K": -4, "600 K": -33, "900 K": -56}, "undoped_seebeck_coefficient_with_scattering_by_density_of_states_microvolt_per_K": {"300 K": -150, "600 K": -96, "900 K": -67}, "undoped_seebeck_coefficient_by_axis_microvolt_per_K": {"best conducting": {"300 K": 12, "600 K": 8, "900 K": -5}, "second": {"300 K": -3, "600 K": -58, "900 K": -147}, "third": {"300 K": -67, "600 K": -122, "900 K": -82}}, "undoped_conductivity_over_relaxation_time_1e18_per_ohm_m_s": {"300 K": 0.58, "600 K": 2.1, "900 K": 4.3}, "undoped_conductivity_over_relaxation_time_by_axis_1e18_per_ohm_m_s": {"best conducting": {"300 K": 1.1, "600 K": 3.6, "900 K": 7.0}, "second": {"300 K": 0.35, "600 K": 1.4, "900 K": 3.1}, "third": {"300 K": 0.28, "600 K": 1.3, "900 K": 2.9}}, "undoped_carriers_of_each_sign_per_cm3": {"300 K": 1.2e+18, "600 K": 5.4e+18, "900 K": 1.5e+19}, "fermi_level_above_the_conduction_band_bottom_eV": {"300 K": [0.01, 0.11, 0.32, null], "600 K": [0.03, 0.09, 0.29, null], "900 K": [0.05, 0.08, 0.26, null]}, "conductivity_mass_in_electron_masses": {"300 K": [0.094, 0.095, 0.17, null], "600 K": [0.11, 0.12, 0.18, null], "900 K": [0.14, 0.15, 0.19, null]}, "seebeck_mass_in_electron_masses": {"300 K": [0.14, 0.12, 0.39, null], "600 K": [0.16, 0.17, 0.4, null], "900 K": [0.26, 0.27, 0.43, null]}, "highest_power_factor_over_relaxation_time_1e10_W_per_m_K2_s": {"300 K": 6.0, "600 K": 21, "900 K": 42}, "doping_at_that_power_factor_per_cm3": {"300 K": 2e+20, "600 K": 4e+20, "900 K": 5e+20}, "seebeck_coefficient_at_that_power_factor_microvolt_per_K": {"300 K": -45, "600 K": -65, "900 K": -91}, "with_a_coefficient_of_at_least_100_microvolt_per_K": {"highest_power_factor_over_relaxation_time_1e10_W_per_m_K2_s": {"300 K": 1.8, "600 K": 17, "900 K": 42}, "doping_at_that_power_factor_per_cm3": {"300 K": 5e+18, "600 K": 1e+20, "900 K": 4e+20}, "seebeck_coefficient_at_that_power_factor_microvolt_per_K": {"300 K": -103, "600 K": -101, "900 K": -100}}, "gap_of_these_bands_eV": 0.04}, "ground_state": {"method": "r²SCAN+rVV10", "program": "dft", "energy_above_hull_meV_per_atom": 39, "magnetic_order": "none"}, "notes_on_the_results": {"notes": ["The bands are r²SCAN's, corrected by a fit to HSE06's own levels at 62 k-points. Near the edges the fit misses a point that is left out of it by about 24 meV, on average.", "The bands have a gap of 0.04 eV, against an overlap of 0.07 eV in r²SCAN with spin–orbit coupling. A narrow gap or an overlap can change much with the method, and these results with it. HSE06 was made self-consistent on a thin k-mesh, which can widen a narrow gap by about 0.05 eV.", "Within 0.3 eV of their bottom, the conduction bands have minima at Γ (one valley) and at a point near k = (0.35, 0.98, −0.33) (2 valleys, 0.14 eV higher). Here k is in the reciprocal axes of the conventional cell. Valleys with a barrier of under 15 meV between them count as one.", "If the real crystal has a gap, even HSE06 may leave it too narrow or closed, since the structure was relaxed without one, which can move the bonds that set it.", "The undoped crystal's own electrons and holes change the coefficient by 10 μV/K or more up to 10¹⁸ per cm³ at 300 K, up to 10¹⁹ at 600 K and up to 10¹⁹ at 900 K, and the second set's often at heavier doping and lower temperature too. Those values hang on the gap, and on giving electrons and holes the same relaxation time.", "A null Seebeck coefficient at one doping is where the Fermi level would lie over 0.5 eV beyond the gap, which wasn't calculated.", "The highest power factor is sought among the dopings of 10¹⁷ to 10²¹ per cm³ that give the coefficient the carriers' own sign, and leave the Fermi level within 0.5 eV of the gap. At 600 and 900 K it is still rising at one of those limits. At 300, 600 and 900 K its coefficient is under 100 μV/K in size, so the carriers' own conduction of heat would leave a poor thermoelectric.", "The remaining notes are on the crystal's structure and ground state.", "The ground state's bands, in r²SCAN+rVV10, touch or overlap only slightly, and that functional can close a real gap."]}, "run_times": {"this_property": ["r²SCAN single point (12 atoms, 3×3×3 k-mesh): 12 s on 4 vCPUs (AMD EPYC).", "r²SCAN single point (12 atoms, 288 k-points): 59 s on 16 vCPUs (Intel Xeon).", "r²SCAN single point with band energies, 2 runs (12 atoms, 135 k-points): 19 s (bands at 46 k-points) and 65 s (bands at 211 k-points) on 16 vCPUs.", "r²SCAN+SOC single point with band energies, 14 runs (12 atoms, 192 k-points): from 3.7 min (bands at 8 k-points) to 9.7 min (bands at 67 k-points) on 16 vCPUs, summing to 94 min.", "Gaussian-process model of a hybrid's correction to the bands, 5 runs: 3 to 5 s each on 4 vCPUs (Intel Xeon), summing to 21 s.", "HSE06+SOC single point with band energies, 8 runs (12 atoms, 18 k-points, light settings): from 8.6 min (bands at 6 k-points) to 20 min (bands at 9 k-points) on 32 vCPUs, summing to 91 min.", "BoltzTraP2, band interpolation and Boltzmann transport (12 atoms, 12 bands, 600 irreducible k-points): 22 s on 4 vCPUs (Intel Xeon).", "BoltzTraP2, band interpolation and search for valleys (12 atoms, 12 bands, 600 irreducible k-points): 18 s on 4 vCPUs (Intel Xeon).", "Together these used 74 vCPU-hours."]}}